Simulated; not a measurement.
{"formula": "BaCaSn", "space_group": "Pnma", "property": "Seebeck coefficient against doping and temperature", "of": {"carriers": "electrons"}, "method": {"name": "Boltzmann equation at a constant relaxation time, on HSE06's bands with spin–orbit coupling, as our own script fitted them to its levels and r²SCAN's", "program": "The DFT code and BoltzTraP2 26.3.1", "known_error": "In our tests on 16 doped crystals with gaps under 1 eV in r²SCAN, it missed 66 measured coefficients by 20 μV/K in the median, and nine in ten by under 70. Our checks add no k-points between the lines that a note describes, so a value can occasionally be off by several times what they show, above all where many bands cross near an edge, as in a supercell."}, "notes": ["The undoped values hang on the gap, and the coefficient above all on the assumption that electrons and holes have the same relaxation time. At 300 K they hold only for a perfect crystal, since a real one's defects can outnumber so few carriers.", "Each mass is that of one parabolic band with as many electrons and the same conductivity or Seebeck coefficient. Those are of the electrons alone, and count the undoped crystal's own among them.", "The values without an axis are for grains of all orientations side by side.", "While one sign of carrier conducts, the coefficient depends on how the relaxation time changes with energy, and not on its length. The second set of values has scattering in proportion to the density of states, which in doped crystals missed measurements by more, nearly always falling short, and sometimes had the wrong sign.", "Doping only moves the Fermi level in the static crystal's bands, which is crude at 10²¹ per cm³. Phonon drag and polarons are left out, and whether the crystal can be so doped or so heated isn't calculated."], "caution": "Some of these results are doubtful; see the notes after them.", "values": {"net_doping_per_cm3": [1e+18, 1e+19, 1e+20, 1e+21], "seebeck_coefficient_microvolt_per_K": {"300 K": [-370, -181, -55, -46], "600 K": [-439, -269, -115, -72], "900 K": [-243, -314, -178, -91]}, "seebeck_coefficient_with_scattering_by_density_of_states_microvolt_per_K": {"300 K": [-327, -140, -17, 53], "600 K": [-398, -210, -45, 63], "900 K": [-325, -254, -85, 46]}, "seebeck_coefficient_by_axis_microvolt_per_K": {"a": {"300 K": [-378, -187, -55, -77], "600 K": [-402, -277, -128, -116], "900 K": [-50, -297, -212, -134]}, "b": {"300 K": [-369, -180, -54, -39], "600 K": [-442, -267, -111, -57], "900 K": [-264, -311, -168, -74]}, "c": {"300 K": [-368, -180, -57, -39], "600 K": [-458, -271, -119, -67], "900 K": [-387, -337, -182, -93]}}, "conductivity_over_relaxation_time_1e18_per_ohm_m_s": {"300 K": [0.094, 0.93, 7.5, 35], "600 K": [0.089, 0.82, 6.8, 31], "900 K": [0.29, 0.72, 5.5, 27]}, "conductivity_over_relaxation_time_by_axis_1e18_per_ohm_m_s": {"a": {"300 K": [0.035, 0.36, 3.1, 21], "600 K": [0.037, 0.33, 2.8, 20], "900 K": [0.17, 0.32, 2.5, 18]}, "b": {"300 K": [0.2, 1.9, 15, 62], "600 K": [0.18, 1.7, 14, 55], "900 K": [0.57, 1.5, 11, 48]}, "c": {"300 K": [0.052, 0.51, 4.2, 21], "600 K": [0.049, 0.46, 3.8, 18], "900 K": [0.14, 0.4, 3.1, 16]}}, "undoped_seebeck_coefficient_microvolt_per_K": {"300 K": -382, "600 K": -257, "900 K": -202}, "undoped_seebeck_coefficient_with_scattering_by_density_of_states_microvolt_per_K": {"300 K": -913, "600 K": -485, "900 K": -330}, "undoped_seebeck_coefficient_by_axis_microvolt_per_K": {"a": {"300 K": 376, "600 K": 112, "900 K": 17}, "b": {"300 K": -540, "600 K": -316, "900 K": -230}, "c": {"300 K": -958, "600 K": -531, "900 K": -384}}, "undoped_conductivity_over_relaxation_time_1e18_per_ohm_m_s": {"300 K": 3.8e-05, "600 K": 0.025, "900 K": 0.27}, "undoped_conductivity_over_relaxation_time_by_axis_1e18_per_ohm_m_s": {"a": {"300 K": 2.7e-05, "600 K": 0.016, "900 K": 0.17}, "b": {"300 K": 7.1e-05, "600 K": 0.048, "900 K": 0.52}, "c": {"300 K": 1.5e-05, "600 K": 0.011, "900 K": 0.12}}, "undoped_carriers_of_each_sign_per_cm3": {"300 K": 280000000000000.0, "600 K": 2.2e+17, "900 K": 3.1e+18}, "fermi_level_above_the_conduction_band_bottom_eV": {"300 K": [-0.05, 0.03, 0.18, 0.44], "600 K": [-0.15, -0.02, 0.16, 0.41], "900 K": [-0.19, -0.1, 0.1, 0.38]}, "conductivity_mass_in_electron_masses": {"300 K": [0.3, 0.3, 0.37, 0.81], "600 K": [0.34, 0.34, 0.41, 0.9], "900 K": [0.42, 0.43, 0.51, 1.0]}, "seebeck_mass_in_electron_masses": {"300 K": [0.38, 0.38, 0.4, 1.6], "600 K": [0.39, 0.4, 0.46, 1.2], "900 K": [0.48, 0.49, 0.57, 1.1]}, "highest_power_factor_over_relaxation_time_1e10_W_per_m_K2_s": {"300 K": 7.5, "600 K": 16, "900 K": 23}, "doping_at_that_power_factor_per_cm3": {"300 K": 1e+21, "600 K": 9e+20, "900 K": 7e+20}, "seebeck_coefficient_at_that_power_factor_microvolt_per_K": {"300 K": -46, "600 K": -74, "900 K": -103}, "with_a_coefficient_of_at_least_100_microvolt_per_K": {"highest_power_factor_over_relaxation_time_1e10_W_per_m_K2_s": {"300 K": 3.2, "600 K": 9.3}, "doping_at_that_power_factor_per_cm3": {"300 K": 2e+19, "600 K": 1e+20}, "seebeck_coefficient_at_that_power_factor_microvolt_per_K": {"300 K": -147, "600 K": -100}}, "gap_of_these_bands_eV": 0.57}, "structure": {"cell": {"a": 8.898, "b": 5.318, "c": 9.674}, "sites": [["Ba", "4c", 0.0207, 0.25, 0.1818], ["Ca", "4c", 0.1441, 0.25, 0.5728], ["Sn", "4c", 0.2768, 0.25, 0.8929]], "relaxed_in": "r²SCAN", "starting_structure": "a calculated one from the Materials Project"}, "ground_state": {"method": "r²SCAN", "program": "dft", "energy_above_hull_meV_per_atom": 0, "magnetic_order": "none"}, "notes_on_the_results": {"notes": ["The bands are r²SCAN's, corrected by a fit to HSE06's own levels at 48 k-points. Near the edges the fit misses a point that is left out of it by about 11 meV, on average.", "The bands have a gap of 0.57 eV, against a gap of 0.47 eV in r²SCAN with spin–orbit coupling. HSE06 was made self-consistent on a thin k-mesh, which can widen a narrow gap by about 0.05 eV.", "Within 0.3 eV of their bottom, the conduction bands have minima at Γ (one valley).", "The sums count the calculated bands' states within 1.2 eV of the band edges, with BoltzTraP2's limit on the Fermi function's argument (fd._FD_XMAX) set to 60. For the second set, our script finds the mean squared velocity at each energy in bins of 0.005 meV, on up to eight randomly shifted k-meshes.", "BoltzTraP2 interpolated the bands from 480 k-points that symmetry leaves distinct, and misses further points near the edges by about 1 meV. The crystal's lattice planes lie up to 9.7 Å apart, so each k-point near a band edge was put on a line of 12 across the zone, at right angles to those planes. As a check, the sums were repeated with lines of half as many, and with a Fourier series that is smoother from one line to the next, each time with other random shifts. That changes the given tables of Seebeck coefficients and conductivities by 5% or less, with a coefficient's size taken as at least 86 μV/K and at most 500.", "The undoped crystal's own electrons and holes change the coefficient by 10 μV/K or more up to 10¹⁸ per cm³ at 600 K and up to 10¹⁹ at 900 K, and the second set's often at heavier doping and lower temperature too. Those values hang on the gap, and on giving electrons and holes the same relaxation time.", "The highest power factor is sought among the dopings of 10¹⁷ to 10²¹ per cm³ that give the coefficient the carriers' own sign, and leave the Fermi level within 0.5 eV of the gap. At 300 K it is still rising at one of those limits. At 300 and 600 K its coefficient is under 100 μV/K in size, so the carriers' own conduction of heat would leave a poor thermoelectric.", "The remaining notes are on the crystal's structure and ground state.", "At its size, the gap in r²SCAN is typically 20 to 40% too narrow, by our tests, and can be under half the real one."]}, "run_times": {"this_property": ["r²SCAN+SOC single point with band energies, 11 runs (12 atoms, 54 k-points): from 18 s (bands at 4 k-points) to 7.2 min (bands at 94 k-points) on 16 vCPUs, summing to 18 min.", "Gaussian-process model of a hybrid's correction to the bands, 4 runs: 2 s each on 4 vCPUs (AMD EPYC), summing to 8 s.", "HSE06+SOC single point with band energies, 3 runs (12 atoms, 8 k-points, light settings): from 3.6 min (bands at 12 k-points) to 5.0 min (bands at 18 k-points) on 16 vCPUs (AMD EPYC), summing to 12 min.", "BoltzTraP2, band interpolation and Boltzmann transport, 3 runs (12 atoms, 17 bands): from 14 s to 24 s (both of those: 480 irreducible k-points) on 4 vCPUs (AMD EPYC), summing to 60 s.", "BoltzTraP2, band interpolation and search for valleys (12 atoms, 17 bands, 205 irreducible k-points): 8 s on 4 vCPUs (AMD EPYC).", "Together these used 8.1 vCPU-hours."]}}